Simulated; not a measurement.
{"formula": "Pd3AgB", "space_group": "Amm2", "property": "orbital make-up of the electronic states", "method": {"name": "r²SCAN, with Löwdin's projections of the states", "program": "our DFT code", "known_error": "In our tests on 61 crystals, our DFT code and VASP agreed within 0.05 eV on a centre and 1 point on a share nine times in ten, but another choice of orbitals often changes a share by 10 to 60% of itself, and typically moves a centre by 0.1 eV, or by 0.3 for an early metal's d and 0.7 for a metal's p."}, "notes": ["Our DFT code projects the states on free atoms' orbitals, made orthogonal by Löwdin's method, and our own script averages over energy, so counts and shares are approximate.", "A shell's centre is the mean energy of the middle 80% of its filled states, over all its element's atoms, and its marks are the means around their 10% and 90% points. Its count includes its share of the bonds, so a formally empty shell has one too.", "Energies are from the Fermi level, and states are counted down to −12 eV, or −17 for B 2p. A shell may have gaps between its marks, so its centre is a mean and needn't be a level. Weight in a distant band can pull a mark far out, and the centre too.", "Densities of states are of both spins, and are converged to about 5%, except beside narrow peaks and in dips. Those at the Fermi level are averaged over about 0.1 eV, so beside a steep edge they take in its tail.", "The rest of the states lies in shells that aren't named, such as most elements' outer s, or in no orbital, as between the atoms. Most metals' empty p shells aren't projected on, so their neighbours' counts and shares take in part of that weight."], "values": {"filled_shells": {"Pd 4d": {"electrons_per_atom": 9.3, "centre_eV": -3.16, "lower_mark_eV": -5.6, "upper_mark_eV": -1.3}, "Ag 4d": {"electrons_per_atom": 9.8, "centre_eV": -4.48, "lower_mark_eV": -5.7, "upper_mark_eV": -2.6}, "B 2p": {"electrons_per_atom": 2.3, "centre_eV": -5.09, "lower_mark_eV": -6.5, "upper_mark_eV": -1.4}}, "states_at_the_fermi_level_per_eV_per_atom": 0.31, "mean_states_per_eV_per_atom_in_ranges_from_the_fermi_level": {"−1.5 to 0 eV": 0.6, "−0.3 to 0 eV": 0.33, "0 to 0.3 eV": 0.31, "0 to 1.5 eV": 0.27}, "shares_at_the_fermi_level_percent": {"Pd 4d": 45, "B 2p": 20, "Ag 4d": 4, "the rest": 32}, "states_at_the_fermi_level_per_eV_per_atom_of_its_element": {"Pd 4d": 0.23, "Ag 4d": 0.064, "B 2p": 0.31}}, "structure": {"cell": {"a": 2.997, "b": 5.697, "c": 8.304}, "sites": [["Pd", "2a", 0, 0, 0], ["Pd", "4e", 0.5, 0.2502, 0.2321], ["Ag", "2a", 0, 0, 0.4716], ["B", "2a", 0, 0, 0.7602]], "relaxed_in": "r²SCAN", "starting_structure": "a calculated one from the Alexandria database"}, "ground_state": {"method": "r²SCAN", "program": "our DFT code", "energy_above_hull_meV_per_atom": 53, "magnetic_order": "none"}, "notes_on_the_results": {"notes": ["Within 1.5 eV of the Fermi level the density of states, per eV and atom and averaged over about 0.1 eV, is highest (1.48) at the lower end of that range. Within 1.5 eV of the Fermi level it is lowest (0.24) at +1.15 eV."]}, "run_times": {"this_property": ["Our DFT code, r²SCAN single point with density of states (5 atoms, 768 k-points, 4,312-point k-mesh for the density of states): 22 s on 16 vCPUs (AMD EPYC)."]}}